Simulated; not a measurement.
{"formula": "BaTa2O6", "space_group": "P4/mmm", "property": "orbital make-up of the electronic states", "method": {"name": "r²SCAN, with Löwdin's projections of the states", "program": "our DFT code", "known_error": "In our tests on 61 crystals, our DFT code and VASP agreed within 0.05 eV on a centre and 1 point on a share nine times in ten, but another choice of orbitals often changes a share by 10 to 60% of itself, and typically moves a centre by 0.1 eV, or by 0.3 for an early metal's d and 0.7 for a metal's p."}, "notes": ["Our DFT code projects the states on free atoms' orbitals, made orthogonal by Löwdin's method, and our own script averages over energy, so counts and shares are approximate.", "A shell's centre is the mean energy of the middle 80% of its filled states, over all its element's atoms, and its marks are the means around their 10% and 90% points. Its count includes its share of the bonds, so a formally empty shell has one too.", "What a shell has below the lowest energy that is counted, as in the 2s bands of N, O and F, is left out, so its count can be short.", "Energies are from the valence-band top, and states are counted down to −12 eV, or −17 for Ba 5p. A shell may have gaps between its marks, so its centre is a mean and needn't be a level. Weight in a distant band can pull a mark far out, and the centre too.", "The shares of the highest filled and the lowest empty state are means over any states that are degenerate with them. Those within 0.3 eV can differ, since a flatter band nearby can outweigh that state.", "The rest of the states lies in shells that aren't named, such as most elements' outer s, or in no orbital, as between the atoms. Most metals' empty p shells aren't projected on, so their neighbours' counts and shares take in part of that weight.", "The empty d shell of Ba is projected on for the shares, and not for the counts.", "The d shell of Ba is wide enough to take in part of the neighbours' states, so its weight in the filled states can be too high.", "These states are calculated without spin–orbit coupling, which would split Ba 5p and Ta 5d.", "The remaining notes are on the crystal's structure and ground state.", "The gap in r²SCAN is typically 20 to 30% too narrow, by our tests."], "structure": {"cell": {"a": 3.966, "c": 8.086}, "sites": [["Ba", "1a", 0, 0, 0], ["Ta", "2h", 0.5, 0.5, 0.265], ["O", "1c", 0.5, 0.5, 0], ["O", "1d", 0.5, 0.5, 0.5], ["O", "4i", 0, 0.5, 0.243]], "relaxed_in": "r²SCAN", "starting_structure": "a calculated one from the Open Quantum Materials Database"}, "values": {"filled_shells": {"Ba 5p": {"electrons_per_atom": 5.9, "centre_eV": -9.84, "lower_mark_eV": -10.1, "upper_mark_eV": -7.2}, "Ta 5d": {"electrons_per_atom": 2.3, "centre_eV": -3.69, "lower_mark_eV": -5.4, "upper_mark_eV": -2.1}, "O 2p": {"electrons_per_atom": 5.0, "centre_eV": -2.28, "lower_mark_eV": -4.8, "upper_mark_eV": -0.6}}, "shares_within_0.3_eV_of_the_valence_band_top_percent": {"O 2p": 97, "Ba 5d": 1, "the rest": 2}, "shares_within_0.3_eV_of_the_conduction_band_bottom_percent": {"Ta 5d": 94, "O 2p": 3, "Ba 5d": 2, "the rest": 1}, "shares_of_the_highest_filled_state_percent": {"O 2p": 99, "the rest": 1}, "shares_of_the_lowest_empty_state_percent": {"Ta 5d": 96, "Ba 5d": 3}}, "ground_state": {"method": "r²SCAN", "program": "our DFT code", "energy_above_hull_meV_per_atom": 56, "magnetic_order": "none"}, "notes_on_the_results": {"notes": ["The highest energy at which Ba 5p holds most of the states is −9.58 eV, and the next band begins 3.95 eV above that.", "The remaining notes are on the crystal's structure and ground state.", "The crystal lies 56 meV per atom above another structure of this formula, one built by analogy with a form of BaNb₂O₆, in space group Pbam."]}, "run_times": {"this_property": ["Our DFT code, r²SCAN single point with density of states, 2 runs (9 atoms, 147 k-points, 1,372-point k-mesh for the density of states): 7 s each on 16 vCPUs (AMD EPYC).", "Of these, the runs added for the analysis of the shells (methods run: r²SCAN) used 1.9 vCPU-minutes.", "Of these, the runs added for the analysis of the band edges (methods run: r²SCAN) used 1.9 vCPU-minutes.", "A calculation may also rest on runs that weren't added for it."]}}